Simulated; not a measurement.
{"material": "amorphous Sn₆₈Al₁₈In₁₄ oxide", "nominal_atomic_percent": {"Al": 6.34, "In": 4.93, "O": 64.79, "Sn": 23.94}, "how_its_cells_were_made": "The learned potential PET-MAD-S 1.6 cooled 6 melts of about 100 atoms (starting temperature 3600 to 3900 K) at 78 to 85 K/ps, with its pressure corrected to DFT's, to 45% of their starting temperature, and then to 300 K in a few ps. VASP, in r²SCAN+rVV10 without spin, then relaxed each glass's atoms and volume at 0 K. Springs kept the hot anions from pairing. So fast a quench leaves more disorder than a real glass has, and the composition may really crystallise or unmix.", "cell": "Number 6 of 6. One cell's values scatter about the glass's.", "atoms_in_the_cell": {"Al": 6, "In": 6, "O": 66, "Sn": 24}, "structure": {"method": "A learned potential's quench, last relaxed in r²SCAN+rVV10 by our DFT code.", "cubic_cell_side_angstrom": 10.834, "positions_angstrom": {"Al": [[7.42, 1.13, 1.16], [2.8, 5.72, 8.91], [5.9, 0.36, 5.15], [1.14, 4.36, 0.48], [9.46, 2.48, 10.21], [4.74, 7.92, 8.92]], "In": [[0.44, 2.0, 5.43], [2.92, 9.87, 10.58], [2.88, 5.18, 4.06], [3.25, 7.9, 6.05], [4.68, 3.68, 6.56], [6.48, 4.98, 9.83]], "O": [[8.01, 7.2, 7.0], [2.18, 9.48, 6.95], [9.61, 0.81, 9.53], [5.06, 7.71, 7.09], [7.48, 1.6, 7.47], [2.23, 6.17, 5.74], [6.15, 4.39, 3.25], [5.25, 10.63, 6.68], [7.66, 10.0, 7.91], [2.6, 0.88, 9.3], [5.72, 9.98, 1.94], [6.64, 0.25, 10.52], [5.19, 3.24, 10.6], [6.34, 2.04, 2.26], [10.59, 8.48, 1.33], [1.02, 9.5, 9.89], [6.38, 4.74, 7.71], [0.05, 3.53, 10.05], [10.04, 9.52, 7.83], [8.66, 9.02, 10.54], [10.23, 7.35, 9.13], [4.46, 10.67, 4.21], [4.45, 9.86, 8.92], [3.65, 2.31, 2.55], [2.58, 8.08, 1.53], [9.56, 5.02, 7.36], [8.75, 5.69, 2.31], [7.4, 3.98, 5.58], [5.85, 5.51, 0.95], [10.01, 2.32, 7.15], [4.87, 7.33, 2.67], [2.89, 10.72, 1.61], [4.49, 8.34, 10.83], [2.64, 8.58, 4.09], [9.99, 0.35, 5.44], [7.49, 7.78, 1.6], [7.22, 6.83, 4.57], [0.6, 4.01, 4.98], [4.79, 1.84, 8.16], [2.41, 5.52, 10.66], [2.75, 7.52, 8.52], [8.55, 10.7, 1.89], [6.52, 8.15, 9.41], [10.29, 8.78, 3.9], [0.75, 3.61, 2.06], [0.21, 0.87, 1.06], [1.54, 1.24, 3.76], [9.79, 5.91, 4.82], [0.05, 7.55, 6.45], [4.76, 5.51, 5.46], [8.36, 3.64, 9.27], [7.43, 0.86, 4.45], [8.27, 6.19, 10.02], [3.57, 4.95, 2.13], [2.45, 1.32, 6.24], [9.23, 2.93, 3.68], [5.37, 2.11, 5.16], [3.15, 3.47, 5.11], [1.1, 5.48, 8.24], [7.96, 9.29, 5.04], [2.37, 2.94, 0.3], [3.36, 4.11, 8.24], [1.04, 6.05, 3.08], [10.69, 5.72, 0.39], [4.6, 6.16, 9.49], [8.46, 2.4, 0.74]], "Sn": [[6.33, 6.3, 6.3], [6.69, 6.29, 2.74], [9.24, 7.04, 0.82], [3.9, 6.53, 0.87], [10.1, 5.28, 9.29], [8.25, 3.49, 7.27], [7.26, 2.83, 3.96], [6.19, 0.35, 8.49], [0.4, 5.54, 6.3], [0.86, 8.4, 8.15], [4.02, 9.3, 2.71], [6.53, 9.09, 0.39], [1.04, 8.02, 2.88], [10.27, 4.61, 3.29], [3.44, 1.63, 4.44], [3.54, 2.65, 9.57], [9.1, 7.7, 5.29], [8.43, 8.26, 8.64], [1.78, 1.72, 1.83], [5.03, 3.55, 1.76], [3.36, 0.16, 7.53], [10.24, 10.23, 0.12], [9.25, 0.45, 7.45], [8.98, 10.47, 3.84]]}}, "density": {"method": "The volume that VASP's r²SCAN+rVV10 gave after the learned potential's quench.", "known_error": "It was 4% from the measured density (root mean square) in 45 oxide glasses and dense films.", "g_per_cm3": 6.21}, "thermal_conductivity": {"method": "Calculated by the harmonic theory of Allen and Feldman, in r²SCAN+rVV10 without spin, by our plane-wave PAW DFT code. That relaxed the cell's atoms again at its volume, to 0.003 eV/Å, and found its force constants by perturbation theory, at 500 eV and Γ. They were interpolated to 4×4×4 wavevectors, with the long-ranged forces of the Born charges. A mode's diffusivity sums its couplings to the others by the heat flux, and we gave that sum's delta function a Gaussian's standard deviation of 1.1 meV, which is four spacings of the lower half of the modes. The modes have Bose–Einstein statistics, and the structure is frozen at every temperature. Anharmonicity, the long free paths of sound waves, any electrons' heat and a film's interfaces are left out.", "known_error": "It usually reads low, and it failed its check on films. For about 55 bulk oxide glasses at room temperature, it gave a median 0.8 of the measured value, and 0.65 to 1.1 for eight in ten. About a quarter of those were measured as diffusivities, which we multiplied by our own heat capacities. For 19 oxide and nitride films the median was 0.8 too, but that range was 0.5 to 1.6, and it predicted the changes between one laboratory's films no better than assuming none. In–Zn and In–Ga–Zn oxides read 0.45 to 0.75, and no oxide of Hf or Zr could be checked. Other temperatures are nearly unchecked, and the cold values can be much lower still, as Si₃N₄'s was at 100 K.", "at_300_k_w_per_m_k": 0.816, "along_x_y_and_z_at_300_k_w_per_m_k": [0.817, 0.803, 0.826], "by_temperature_w_per_m_k": {"100 K": 0.43, "150 K": 0.579, "200 K": 0.685, "250 K": 0.761, "300 K": 0.816, "400 K": 0.883, "500 K": 0.921, "600 K": 0.944}}, "dielectric_response": {"method": "Perturbation theory in r²SCAN+rVV10 by our DFT code, on a shifted 2×2×2 mesh, with the ions' part from the harmonic modes at Γ. One soft mode can dominate that part in a cell.", "known_error": "These weren't themselves checked against measurements. In 356 oxide cells both constants were a median 2% above those of a method in VASP, whose static constant erred by about 25% against measured oxides. That one was 1.6 to 1.8 times too high for five of nine films with much La or Zr, and only 0.4 to 0.6 of the four highest measured constants, those of Nb₂O₅, SrTa₂O₆, LaLuO₃ and a bismuth borate.", "electronic_dielectric_constant": 4.1, "static_dielectric_constant": 15.1, "mean_born_charges_e": {"Al": 2.98, "In": 3.38, "O": -2.06, "Sn": 4.07}}, "run_times": ["r²SCAN+rVV10 relaxation, perturbation theory with a field and Allen–Feldman sums in our DFT code (102 atoms): 650 s on 16 vCPUs (AMD EPYC)."]}